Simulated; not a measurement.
{"formula": "WNiSi", "space_group": "Pnma", "property": "optical response and colour of a metal", "method": {"name": "r²SCAN", "program": "dft", "known_error": "In our tests on 21 metals, its reflectance near 633 nm missed the measured one by 4 percentage points in the median, but by 19 to 28 in copper, TiN and AuAl₂, and in an earlier test by 38 in VN."}, "notes": ["The spectrum is that of independent particles, without local fields or spin–orbit coupling. The free electrons' damping isn't calculated, but taken as 0.1 eV. The transitions between bands are smeared by 0.1 eV, and their lifetimes, which would smooth peaks and dips, are left out.", "A reflectance is a flat surface's at normal incidence, and the colour is that of its mirror reflection in daylight. They and ε are means over polarisations. The film is free-standing and has that mean ε, and the sunlight is AM1.5G. The sphere is far smaller than the wavelength, and a value for a range is a mean over photon energy.", "The lowest plasmon is taken as the first energy at which ε₁ rises through zero with an ε₂ under 2, or under 5 if that zero is sharp. The strongest peak of energy loss can lie far higher. Over 8 eV ε₁ often grazes zero, so the plasmon can be many eV wide, and another zero could have counted. Its energy hasn't been tested against measurement."], "values": {"unscreened_plasma_energy_of_free_electrons_eV": 2.11, "least_unscreened_plasma_energy_over_polarisations_eV": 1.69, "polarisation_of_plasmon_and_onset": "along c", "lowest_plasmon_eV": 23.2, "interband_onset_eV": null, "reflectance_percent": {"450 nm": 49, "550 nm": 50, "633 nm": 48, "650 nm": 48}, "permittivity_at_633_nm": {"ε1": 8.3, "ε2": 19}, "interband_ε2": {"0.5 eV": 66, "0.75 eV": 47, "1 eV": 39, "1.25 eV": 27, "1.5 eV": 21, "2 eV": 19, "3 eV": 14, "5 eV": 13}, "colour_CIELAB": {"L*": 76, "a*": -2, "b*": 0, "C*": 2}, "sunlight_absorbed_by_an_opaque_piece_percent": 46, "daylight_through_a_10_nm_film_percent": 22, "width_of_hyperbolic_range_eV": 0.0, "absorption_of_a_small_sphere_in_water_um2_per_um3": {"400 to 700 nm": 12, "700 to 1350 nm": 5.2}, "mean_interband_ε2_from_800_to_2500_nm": 38}, "structure": {"cell": {"a": 6.023, "b": 3.59, "c": 6.954}, "sites": [["W", "4c", 0.0185, 0.25, 0.1672], ["Ni", "4c", 0.1566, 0.25, 0.5698], ["Si", "4c", 0.2844, 0.25, 0.8793]], "relaxed_in": "r²SCAN", "starting_structure": "a calculated one from the Open Quantum Materials Database"}, "ground_state": {"method": "r²SCAN", "program": "dft", "energy_above_hull_meV_per_atom": 67, "magnetic_order": "none"}, "notes_on_the_results": {"notes": ["The free electrons' plasma energy is 2.11 eV (2.2 along a, 1.7 along b and 2.4 along c). The plasmon is given for light polarised along c, where the crystal conducts best. That polarisation's ε₁ first rises through zero at 0.69 eV, but with an ε₂ of 48 that is too damped to count as a plasmon. The lowest zero that is sharp, or has little loss, is the plasmon at 23.20 eV.", "For light polarised along c, the ε₂ of the transitions between bands is already over 1 at 0.3 eV, the lowest energy that is looked at, so no onset is given. A clear window, in which it stays under 1 just above the plasmon, is looked for only where the plasmon lies under 5 eV.", "At 633 nm, depending on the polarisation, it reflects 46% along a, 44% along b and 53% along c, a contrast of 9 points.", "The absorption of a small sphere of it in water has no strong, clear peak between 0.5 and 5 eV, but rises to 34 μm² per μm³ by 5 eV. The sphere's plasmon needs ε₁ near −3.5 and a small ε₂.", "From 5.76 eV to 8 eV, the highest that is looked at, ε₁ is negative for one polarisation and positive for another, and that is the widest of several such stretches. But to count as hyperbolic it has to be larger in size than ε₂ in both, and no such range is 0.05 eV wide. Within that stretch it comes nearest at 6.96 eV, where ε is 1.6 + 8.7i along a, −1.6 + 9.0i along b and 1.2 + 9.1i along c.", "The remaining notes are on the crystal's structure and ground state.", "The crystal lies 67 meV per atom above another structure of this formula, one from our own calculations in space group Cmcm.", "Spin–orbit coupling takes the ground state's density of states at the Fermi level from 0.31 to 0.23 per eV per atom."]}, "run_times": {"this_property": ["r²SCAN single point with independent-particle optics (12 atoms, 400 k-points, 200-point k-mesh for the optics, 162 bands, k·p interpolation between the k-points): 2.0 min on 4 vCPUs (AMD EPYC)."]}}